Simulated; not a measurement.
{"formula": "Cu2InSnS4", "space_group": "I-42m", "property": "Bader charges", "method": {"name": "r²SCAN, with Bader's analysis of the density", "program": "our DFT code", "known_error": "In our tests on over 100 crystals, our DFT code's and VASP's mean charges of an element differed by 0.01 e in the median, and by about 0.3 e at most, in perchlorates, where our DFT code's match a calculation with all the electrons."}, "notes": ["A Bader charge is not an oxidation state: in a salt it's usually smaller, and in an alloy it also counts how the atoms share the space.", "Our own script averages the atoms' charges, and gives any maximum of the density on a bond between two like atoms of a non-metal or metalloid to those atoms.", "Electrons between the atoms, as in an electride, count as an atom's unless the density has a maximum there.", "The values leave out spin–orbit coupling."], "values": {"mean_charges_e": {"Cu": 0.54, "In": 1.28, "Sn": 1.2, "S": -0.89}, "mean_basin_volumes_Å3": {"Cu": 14.5, "In": 19.2, "Sn": 23.3, "S": 26.3}}, "structure": {"cell": {"a": 5.685, "c": 10.924}, "sites": [["Cu", "4d", 0, 0.5, 0.25], ["In", "2a", 0, 0, 0], ["Sn", "2b", 0, 0, 0.5], ["S", "8i", 0.2402, 0.2402, 0.1439]], "relaxed_in": "r²SCAN", "starting_structure": "a calculated one from the Alexandria database"}, "ground_state": {"method": "r²SCAN", "program": "our DFT code", "energy_above_hull_meV_per_atom": 94, "magnetic_order": "none"}, "run_times": {"this_property": ["Our DFT code, r²SCAN single point with Bader charges (8 atoms, 600 k-points): 38 s on 4 vCPUs (Intel Xeon)."]}}